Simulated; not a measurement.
{"formula": "CaY5Bi6", "space_group": "C2/m", "property": "relaxed structure and formation energy", "method": {"name": "r²SCAN+rVV10", "program": "dft", "known_error": "On compounds with a large volume per atom in our tests, it missed measured formation enthalpies by 0.06 eV per atom and volumes by 1.7% on average. Its competing phases and elements may have used any of our builds. Put on one zero, their energies agreed within 0.13 meV per atom in nine of ten, but about one magnetic run in fifty ended in another state."}, "notes": ["A learned potential took the relaxation's first steps, and DFT finished it. No distortion of lower symmetry was looked for, except any that an order of spins or orbitals brings, so the crystal may be unstable against one.", "The hull is built from a list of measured and predicted phases of these elements, in the same method. Most of those were relaxed by a learned potential and then loosely by DFT, which in a few left the potential's cell as it was.", "In our tests the cohesive energies of 22 transition metals missed by 0.4 eV per atom on average, and a compound carries its elements' errors in proportion.", "Without spin–orbit coupling, which lowers free atoms of Tl, Pb, Bi and Po, the cohesive energy is too high.", "The states at the Fermi level are averaged over about 0.1 eV.", "A label such as Y1 counts that element's sites, in the structure's order.", "The formation energy is relative to fcc Ca, hcp Y (ferromagnetic in r²SCAN+rVV10, unlike the real metal; the moments lower that metal by about 40 meV per Y atom) and rhombohedral Bi.", "Our list of phases has no other structure of this formula, so none was compared."], "structure": {"cell": {"a": 7.738, "b": 13.394, "c": 7.734, "beta": 109.41}, "sites": [["Ca", "2a", 0, 0, 0], ["Y", "2d", 0, 0.5, 0.5], ["Y", "4g", 0, 0.3327, 0], ["Y", "4h", 0, 0.1651, 0.5], ["Bi", "4i", 0.2536, 0, 0.7488], ["Bi", "8j", 0.2471, 0.3314, 0.7478]], "relaxed_in": "r²SCAN+rVV10", "before_relaxation": {"source": "a calculated one from the Alexandria database", "space_group": "C2/m", "cell": {"a": 7.799, "b": 13.519, "c": 7.807, "beta": 109.47}, "sites": [["Ca", "2a", 0, 0, 0], ["Y", "2d", 0, 0.5, 0.5], ["Y", "4g", 0, 0.3324, 0], ["Y", "4h", 0, 0.1648, 0.5], ["Bi", "4i", 0.2542, 0, 0.7489], ["Bi", "8j", 0.2467, 0.3313, 0.7474]]}}, "values": {"formation_energy_eV_per_atom": -1.093, "energy_above_hull_meV_per_atom": 14, "cohesive_energy_eV_per_atom": 4.36, "band_gap_eV": 0.0, "states_at_fermi_level_per_eV_per_atom": 0.2, "unenhanced_sommerfeld_coefficient_mJ_per_K2_per_mol_of_atoms": 0.48, "density_g_per_cm3": 7.64, "volume_Å3_per_atom": 31.5, "magnetic_order": "none", "formation_energy_with_spin_orbit_eV_per_atom": -1.092, "band_gap_with_spin_orbit_eV": 0.0, "states_at_fermi_level_with_spin_orbit_per_eV_per_atom": 0.2, "dimensions_of_bonding": 3, "is_polar": false, "nearest_neighbours_Å": {"Y–Bi": 3.13, "Ca–Bi": 3.19}, "neighbours": {"Ca": "6 Bi at 3.19 Å [octahedron]", "Y1": "6 Bi (2 at 3.13 and 4 at 3.16 Å) [octahedron]", "Y2": "6 Bi (4 at 3.15 and 2 at 3.16 Å) [octahedron]", "Y3": "6 Bi (2 at 3.14, 2 at 3.15 and 2 at 3.16 Å) [octahedron]", "Bi1": "5 Y (1 at 3.13, 2 at 3.15 and 2 at 3.16 Å) and 1 Ca at 3.19 Å", "Bi2": "5 Y (1 at 3.14, 2 at 3.15 and 2 at 3.16 Å) and 1 Ca at 3.19 Å"}, "lowest_mixture_of_other_formulas": [{"formula": "YBi", "space_group": "Fm-3m", "share_of_atoms": 0.833, "formation_energy_eV_per_atom": -1.141, "structure_is_from": "the Materials Project"}, {"formula": "Ca11Bi10", "space_group": "I4/mmm", "share_of_atoms": 0.146, "formation_energy_eV_per_atom": -0.98, "structure_is_from": "the Materials Project"}, {"formula": "CaBi2", "space_group": "Cmcm", "share_of_atoms": 0.021, "formation_energy_eV_per_atom": -0.641, "structure_is_from": "the Materials Project"}], "energy_above_that_mixture_meV_per_atom": 14}, "notes_on_the_results": {"notes": ["The values with spin–orbit coupling rest on a further run, with no atom moved. All the others leave it out. The coupling's change in the states at the Fermi level is only rough, above all near a band's edge, since its tetrahedra aren't corrected for the bands' curvature.", "The relaxed crystal is itself among the listed phases, one from Alexandria.", "No lower state came from starting with parallel spins."]}, "run_times": {"relaxation_and_ground_state": ["The learned potential PET-MAD, first guess at the structure, which DFT may not use (12 atoms): 24 s on 4 vCPUs (AMD EPYC).", "r²SCAN+rVV10 single point, 5 runs (12 atoms): from 15 s (100 k-points, light settings) to 32 s (100 k-points, spin-polarised, light settings) on 4 vCPUs, summing to 1.9 min.", "r²SCAN+rVV10 relaxation (12 atoms, 5×5×5 k-mesh, 4 steps): 26 s on 4 vCPUs (Intel Xeon 6975P-C).", "r²SCAN+rVV10 single point with band energies (12 atoms, 5×5×5 k-mesh, bands at 189 k-points): 51 s on 4 vCPUs (Intel Xeon 6975P-C).", "r²SCAN+rVV10 single point with density of states (12 atoms, 4×4×4 k-mesh, 8×8×8 k-mesh for the density of states): 28 s on 4 vCPUs (Intel Xeon Platinum 8488C).", "r²SCAN+rVV10+SOC single point with density of states (12 atoms, 4×4×4 k-mesh, 8×8×8 k-mesh for the density of states): 61 s on 16 vCPUs (AMD EPYC).", "Together these used 32 vCPU-minutes."]}}